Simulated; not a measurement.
{"film": "amorphous In–Ga–Zn oxide (In:Ga:Zn = 5:1:6)", "defect": "an oxygen vacancy", "method": "Plane-wave PAW DFT in VASP 6.6.1, with the potentials In_d, Ga_d_GW, Zn, O and H, at 450 eV, in a periodic amorphous cell of about 72 metal atoms, made self-consistent at the one k-point (¼, ¼, ¼). Each run begins with a rough one in PBEsol, which in a charged cell gives a BRMIX warning, as it starts from neutral atoms. Every run is a single point at a structure that r²SCAN relaxed in our DFT code, in a cell that a learned potential had quenched. A defect's structure is a minimum from a search about one site. It needn't be the lowest there, nor its charge the stable one. The cell has one defect for about 100 O, and a uniform background cancels any charge. Its O are matched to the perfect film's by the least movement, which also names any vacant site, and a distance from the defect is from the nearest of that site and its H. r²SCAN and LAK are meta-GGAs, and HSE06 is a screened hybrid. A shift is a core electron's binding energy, as XPS sees it, less its element's mean in the perfect cell. An initial-state shift has no hole, and is that of the depth of r²SCAN's 1s level, for the metals too. A shift with the hole comes from the cost in total energy of taking an electron from one atom's O 1s, In 3d, Ga 2p or Zn 2p shell and out of the cell, while the valence electrons relax, without spin, and the atoms and the other core electrons are held. That cost less the 1s level's depth is set against its mean over eight O, or two atoms of that metal, drawn at random from the perfect cell, and the difference is added to the initial-state shift. A defect's cell is aligned with the perfect one on the levels of the half of the atoms that lie furthest from the defect. The atoms described are any hydroxyl's O, the nearest metal to any H on metal and, where electrons are trapped, the nearby metal or pair of metals whose spheres gain most s electrons in r²SCAN. Beside an H, those must also match the metals that hold the electrons in our DFT code. If that leaves no O or no metal, the most changed one is added, which is that within 4 Å whose 1s level the defect moves most, up or down. In, Ga and Zn count as bonded to O within 2.65, 2.35 and 2.5 Å, and to H within 2.45, 2.2 and 2.25, and H to O within 1.3.", "film's_making": "The film is modelled by 7 cubic, periodic and stoichiometric cells of 162 atoms, with no surface and no hydrogen of their own. A learned potential cooled each from a melt, at 10 K/ps from 1,900 to 700 K, at no pressure. 1 more of this film's cells was dropped for beginning to crystallise. r²SCAN relaxed the cells to zero pressure, though a cube keeps a shear stress of about 1 GPa, and aged them: it put a vacancy (neutral, and +2) or a proton at each O, or a hydride beside each metal atom, relaxed, undid that and relaxed again, and kept any form that was over 0.04 eV lower with no O–O or metal–metal bond. A wider search can still find lower ones. A sputtered or ALD film isn't made so, and its structure may differ.", "known_errors": "An initial-state shift can have the wrong sign beside a defect: in our first 450 or so defects, r²SCAN's hole added 0.4 to 1.0 eV at a hydroxyl, and took 0.3 to 1.0 eV from a metal with trapped electrons, 0.2 ± 0.1 from a hydride's metal and 0.1 ± 0.2 from an O beside a vacancy. Beside a charged defect that was alone, with no free carriers, the shifts would be roughly 0.2 eV higher for each positive charge and lower for each negative one, which can be 100% of them, and that isn't added. The few drawn atoms leave the zero of the shifts with a hole unsure by about 0.04 eV, or 8% of a shift of 0.5 eV. In five defects' cells, a cutoff of 600 eV or four k-points moved r²SCAN's shifts by at most 0.01 eV, or 2% of their mean size. Between gases, such shifts were within about 5% of those of PySCF with all electrons, though each metal had only two or three gases. No larger cell was tried, and no second code has repeated a film.", "lab_check": "Against hydroxyls' measured O 1s shifts in eight crystalline hydroxides and oxyhydroxides, r²SCAN's were 14% (0.16 eV) off on average, mostly too small, which passes our bar of 25%. LAK's and HSE06's were 12% off. In amorphous InGaZnO₄, ZnGa₂O₄ and ZnAl₂O₄, seven separations of O 1s from a metal's line, less the same in that metal's own oxide, were 92% (0.23 eV) off in r²SCAN, which misses that bar, though the sources themselves scatter by 0.1 to 0.3 eV. The shifts of metal–metal bonds in GaSe and InSe had the right sign and were 33% too small, but are too few for a test. No shift at a vacancy or a hydride was checked.", "series": "XPS shifts: oxygen vacancies in amorphous In–Ga–Zn oxide (In:Ga:Zn = 5:1:6)", "cell": {"name": "cell 1, site 149", "atoms_with_no_defect": "In30 Ga6 Zn36 O90", "side_Å": 12.66, "film's_density_g/cm³": 6.14}, "charge": "+2", "metals_about_the_vacant_site_in_the_perfect_film": "In2Zn2", "atoms_within_4_Å_of_the_defect_or_described_below,_by_their_numbers_in_this_cell,_xyz_in_Å": "the vacant site: 0.00 0.00 0.00; Zn 40: 0.51 -1.93 0.14; O 82: 1.90 -0.76 -0.54; O 143: -1.99 0.13 1.02; Zn 61: -0.51 0.04 2.34; In 26: 1.79 1.34 -0.86; O 129: -1.31 -2.25 -0.19; In 25: -2.52 -0.51 -0.88; O 90: 0.92 0.88 -2.65; Zn 58: -2.01 2.14 0.73; O 115: -2.23 1.53 -1.38; O 88: 2.03 2.15 1.04; O 121: -0.86 1.98 2.45; Zn 63: 1.71 -1.74 -2.31; O 133: 1.32 0.02 3.14; Zn 39: -0.84 1.78 -2.83; O 113: 1.48 -2.70 1.63; O 92: -0.91 -1.80 2.97; Zn 51: 3.10 -1.87 0.78; O 94: 1.05 -3.36 -1.28; Zn 42: 2.87 0.86 2.38", "atoms": [{"line": "O 1s of atom 82", "is": "the most changed O within 4 Å", "neighbours_(and_how_many_O_each_metal_has)": "Zn at 1.95 Å (4 O), Zn at 2.03 Å (4 O), Zn at 2.10 Å (4 O), In at 2.12 Å (4 O)", "from_the_defect_Å": 2.12, "in_the_perfect_film": "Zn at 1.97 Å (4 O), Zn at 2.02 Å (4 O), In at 2.11 Å (5 O), Zn at 2.12 Å (5 O)", "moved_from_there_Å": 0.59, "initial-state_shift_in_r²SCAN_eV": 0.45, "of_which_the_change_from_the_perfect_film_eV": 0.71, "shift_with_the_hole_eV": {"r²SCAN": 0.36, "LAK": 0.37, "HSE06": 0.39}}, {"line": "In 3d of atom 26", "is": "the most changed metal within 4 Å", "neighbours": "O at 2.04, 2.09, 2.09 and 2.12 Å; nearest metal Zn at 3.02 Å", "from_the_defect_Å": 2.4, "in_the_perfect_film": "O at 2.07, 2.11, 2.15, 2.19 and 2.20 Å; nearest metal Zn at 3.01 Å", "moved_from_there_Å": 0.33, "initial-state_shift_in_r²SCAN_eV": 0.6, "of_which_the_change_from_the_perfect_film_eV": 0.78, "shift_with_the_hole_eV": {"r²SCAN": 0.5, "LAK": 0.49, "HSE06": 0.58}}], "other_atoms_within_4_Å": {"columns": "the atom (and its neighbours), its distance from the defect in Å, its initial-state shift in r²SCAN, and the change in that from the perfect film, in eV", "rows": ["Zn 40 (4 O, was 5 O) 2.00 0.39 0.59", "O 143 (In2Zn2, was In3Zn) 2.24 -0.11 0.37", "Zn 61 (4 O, was 5 O) 2.39 0.30 0.59", "O 129 (In3Zn) 2.61 0.42 0.41", "In 25 (5 O) 2.72 0.35 0.18", "O 90 (In2Zn) 2.93 0.41 0.61", "Zn 58 (5 O, was 4 O) 3.02 -0.07 -0.06", "O 115 (InZn3) 3.04 0.23 -0.19", "O 88 (In2Zn2) 3.14 0.46 0.39", "O 121 (InZn3) 3.26 0.04 -0.28", "Zn 63 (4 O) 3.36 0.26 0.34", "O 133 (Zn4) 3.41 0.24 0.37", "Zn 39 (5 O) 3.45 -0.20 -0.10", "O 113 (Zn4) 3.49 0.15 0.25", "O 92 (In2Zn2) 3.59 0.13 0.26", "Zn 51 (4 O) 3.70 0.32 0.27", "O 94 (In2Zn2) 3.75 -0.19 0.07", "Zn 42 (4 O) 3.83 0.08 0.27"]}, "initial-state_shifts_in_r²SCAN_of_the_cell's_89_O": {"mean_change_from_the_perfect_film_of_the_11_within_4_Å_eV": 0.27, "greatest_eV": {"here": 1.14, "at_the_same_sites_in_the_perfect_film": 1.07}, "number_over_+0.8_eV": {"here": 1, "at_the_same_sites_in_the_perfect_film": 1}}, "rough_addition_to_the_shifts_beside_the_defect_if_it_were_alone,_with_no_background_or_free_carriers,_as_a_point_charge_in_the_film's_calculated_static_permittivity_eV": 0.39, "mean_seconds_for_one_hole_on_16_vCPUs,_with_the_last_two_starting_from_r²SCAN's_orbitals": {"the start in PBEsol": 233, "r²SCAN": 406, "LAK": 480, "HSE06": 2511}, "run_times": ["r²SCAN ground state, with core levels and field gradients, in VASP, 2 runs (161 to 162 atoms): 756 to 877 s each on 16 vCPUs (AMD EPYC, Intel Xeon).", "single points with a core hole in r²SCAN, then LAK, then HSE06, in VASP, 2 runs (161 atoms): 3,374 to 3,891 s each on 16 vCPUs (AMD EPYC, Intel Xeon).", "LAK ground state, with core levels and field gradients, in VASP (161 atoms): 600 s on 16 vCPUs (Intel Xeon).", "HSE06 ground state, with core levels and field gradients, in VASP (161 atoms): 2,896 s on 16 vCPUs (AMD EPYC)."]}